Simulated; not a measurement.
{"material": "TaRh₃ on InP(001)", "family": "metallic compounds on III–V and II–VI semiconductors", "design": {"semiconductor": "InP", "face": "(001)", "contact": "TaRh3"}, "name": "TaRh₃ on InP(001)", "semiconductor": "InP", "semiconductor_face": "(001)", "contact": "TaRh3", "contact_structure": "relaxed from COD 1537859", "contact_space_group": "Pm-3m", "spin": "none, so any magnetic order is left out", "terminating_element": null, "segregated_element": null, "method": "Periodic cells of alternating semiconductor and contact, each with two interfaces and its own orientation of the contact, which takes the strain. The learned potential PET-MAD chose each cell's endings and arrangement. Our DFT code then relaxed all but the semiconductor's middle in r²SCAN (PAW, 480 eV). A barrier joins r²SCAN's Fermi level to the bulk's HSE06 band edges through the electrostatic potential in that middle, with spin–orbit coupling in the valence edge. It and the interface energy are means of the cell's two interfaces. The interface energy is against the bulk semiconductor and the strained contact, whose strain energy is the learned potential's, at the chemical potentials given, which are in the middle of any range that is left free, and against the pure element for any added atoms. That with no reservoir has each cell at the potentials that favour it least, of those that the two crystals allow. A relaxation has settled once its forces are under 0.12 eV/Å and the next step promises under 0.03 eV, or once they are under 0.35 eV/Å and two steps have gained under 0.03 eV.", "check_against_measurements": {"summary": "This method failed its comparison with measurements on such contacts. Against 47 published barriers of cleanly laid contacts on III–V crystals, nearly all pure metals and two on an antimony-covered face, it was 0.30 eV off (root mean square), and 0.19 eV too low on average. The difference between two contacts on one crystal was 0.22 eV off, which is worse than the 0.17 eV of predicting none, though the difference between two semiconductors under one metal did beat that. These compounds, the ordered alloys and interface energies are unchecked. So these values are this method's, and aren't known to be a real contact's.", "properties": {}}, "notes": ["every interface is clean and at 0 K; the search lets the outer 3 to 4 Å of each crystal mix, which for a reactive metal can take up most or all of the contact, as that may be only 11 Å thick", "the search is short and can miss the lowest arrangement, and the barriers have no image lowering or band bending", "the k-mesh is shifted to leave out the zone's centre, so states at a band's very edge aren't sampled; a negative barrier means that the Fermi level lies in the band, and its size is rough", "VASP supplied the band edges' small steps from the k-mesh to the true extrema, and the spin–orbit shift"], "caution": "Some of these results are doubtful; see the notes after them.", "electron_barrier_eV": 0.51, "hole_barrier_eV": 0.83, "hse06_band_gap_eV": 1.34, "interface_energy_J_per_m2": 0.26, "interface_energy_with_no_reservoir_J_per_m2": 0.68, "values_are": "means over the cells", "cells_without_a_result": 0, "barrier_standard_error_eV": 0.1, "barrier_standard_error_is": "from the 0.14 eV by which such a contact's cells usually scatter", "chemical_potentials_against_the_elements_eV": {"In": -0.38, "P": -0.38, "Ta": -1.3, "Rh": -0.43}, "cells": [{"contact_face": "(110)", "contact_strains_percent": [2.5, -3.4], "area_angstrom2": 104.6, "formula": "In48P54Rh63Ta19", "electron_barrier_eV": 0.47, "hole_barrier_eV": 0.87, "interface_energy_J_per_m2": 0.4, "rough_electron_barriers_at_the_semiconductors_upper_and_lower_faces_from_the_field_in_its_middle_eV": [0.57, 0.36], "k_mesh": [4, 2, 1], "largest_force_eV_per_angstrom": 0.04, "relaxation_settled": true, "thickest_mixed_layer_angstrom": 2.0, "contact_atoms": 82, "contact_atoms_over_3.6_angstrom_from_the_semiconductors": 33, "structure_from_the_learned_potential": {"lattice_angstrom": [[4.174, 8.349, 0.0], [-8.349, 8.349, 0.0], [0.266, -3.987, 35.523]], "species": ["Rh", "Rh", "Rh", "Rh", "Rh", "Rh", "Rh", "Rh", "Rh", "Rh", "Ta", "Ta", "Ta", "Ta", "Rh", "Rh", "Rh", "Rh", "Rh", "In", "P", "P", "P", "P", "P", "P", "Rh", "Rh", "Rh", "In", "Rh", "In", "In", "In", "In", "P", "P", "P", "P", "P", "P", "In", "In", "In", "In", "In", "In", "P", "P", "P", "P", "P", "P", "In", "In", "In", "In", "In", "In", "P", "P", "P", "P", "P", "P", "In", "In", "In", "In", "In", "In", "P", "P", "P", "P", "P", "P", "In", "In", "In", "In", "In", "In", "P", "P", "P", "P", "P", "P", "In", "In", "In", "In", "In", "In", "P", "P", "P", "P", "P", "P", "In", "In", "In", "In", "In", "In", "P", "P", "P", "P", "P", "P", "In", "In", "In", "In", "In", "In", "Rh", "P", "P", "P", "Rh", "Rh", "Rh", "Rh", "Rh", "Rh", "Rh", "Rh", "P", "P", "P", "Ta", "Rh", "Ta", "Rh", "Ta", "Rh", "Rh", "Rh", "Ta", "Ta", "Rh", "Rh", "Rh", "Rh", "Rh", "Rh", "Rh", "Rh", "Rh", "Rh", "Rh", "Rh", "Rh", "Rh", "Rh", "Ta", "Ta", "Ta", "Ta", "Ta", "Rh", "Rh", "Rh", "Rh", "Rh", "Rh", "Rh", "Rh", "Rh", "Rh", "Rh", "Rh", "Rh", "Rh", "Rh", "Ta", "Ta", "Ta", "Ta", "Ta"], "cartesian_positions_angstrom": [[-4.243, 11.144, -14.633], [-2.972, 8.684, -14.631], [-1.654, 6.202, -14.608], [-6.292, 6.973, -14.616], [-7.645, 9.448, -14.599], [-0.482, 3.596, -14.597], [0.39, 10.388, -14.587], [-0.818, 12.887, -14.591], [-5.486, 13.666, -14.544], [1.609, 7.767, -14.544], [-1.918, 10.855, -13.383], [-2.719, 4.193, -13.36], [-5.401, 9.072, -13.255], [-4.382, 15.727, -13.179], [-6.538, 11.508, -13.166], [-3.164, 13.243, -13.163], [-0.67, 8.396, -12.997], [-3.873, 6.641, -13.013], [2.51, 9.939, -12.908], [0.193, 5.435, -12.661], [-2.938, 8.675, -12.323], [-5.99, 6.522, -12.282], [0.499, 1.526, -12.268], [1.556, 7.828, -12.252], [-5.249, 13.107, -12.217], [0.286, 10.482, -12.049], [-4.105, 10.889, -11.957], [-0.739, 12.633, -11.857], [-6.83, 8.248, -11.042], [-2.307, 6.088, -10.795], [2.39, 6.294, -10.651], [2.177, 10.311, -10.164], [-3.399, 14.268, -10.064], [-5.794, 10.604, -9.956], [-2.463, 10.438, -9.97], [-2.068, 12.573, -8.732], [2.135, 8.082, -8.978], [2.115, 4.534, -8.953], [-2.048, 4.2, -8.955], [-2.062, 8.127, -8.986], [-6.298, 8.344, -8.746], [-0.081, 0.048, -7.337], [0.046, 4.259, -7.451], [0.04, 8.276, -7.492], [0.108, 12.522, -7.357], [-4.104, 8.259, -7.418], [-4.27, 12.536, -7.271], [-0.005, 2.169, -5.931], [-0.004, 6.279, -5.898], [0.001, 10.377, -5.969], [-4.16, 6.235, -5.884], [-4.174, 10.375, -5.926], [-4.172, 14.649, -5.863], [-6.262, 6.262, -4.428], [-6.262, 10.436, -4.428], [2.087, 6.262, -4.428], [-2.087, 2.087, -4.428], [-2.087, 6.262, -4.428], [-2.087, 10.436, -4.428], [-6.262, 8.349, -2.952], [2.087, 4.174, -2.952], [2.087, 8.349, -2.952], [-2.087, 4.174, -2.952], [-2.087, 8.349, -2.952], [-2.087, 12.524, -2.952], [0.0, 12.524, -1.476], [-4.174, 8.349, -1.476], [-4.174, 12.524, -1.476], [0.0, 0.0, -1.476], [0.0, 4.174, -1.476], [0.0, 8.349, -1.476], [-4.174, 6.262, 0.0], [-4.174, 10.436, 0.0], [-4.174, 14.611, 0.0], [0.0, 2.087, 0.0], [0.0, 6.262, 0.0], [0.0, 10.436, 0.0], [-2.087, 2.087, 1.476], [-2.087, 6.262, 1.476], [-2.087, 10.436, 1.476], [-2.087, 14.611, 1.476], [-6.262, 10.436, 1.476], [2.087, 6.262, 1.476], [-2.087, 4.174, 2.952], [-2.087, 8.349, 2.952], [-2.087, 12.524, 2.952], [-6.262, 8.349, 2.952], [2.087, 4.174, 2.952], [2.087, 8.349, 2.952], [0.0, 0.0, 4.428], [0.0, 4.174, 4.428], [0.0, 8.349, 4.428], [-4.174, 4.174, 4.428], [-4.174, 8.349, 4.428], [-4.174, 12.524, 4.428], [0.01, 2.101, 5.922], [-0.013, 6.241, 5.943], [0.046, 10.449, 5.872], [-4.172, 6.257, 5.914], [-4.205, 10.421, 5.904], [-4.192, 14.617, 5.876], [-2.12, 14.708, 7.353], [-6.274, 10.418, 7.453], [2.112, 6.134, 7.402], [-2.084, 2.183, 7.401], [-2.113, 6.251, 7.444], [-2.051, 10.365, 7.287], [-2.243, 12.518, 8.603], [2.052, 8.348, 8.694], [-1.986, 8.359, 8.853], [-6.142, 8.354, 8.954], [-6.223, 12.442, 9.006], [-2.044, 4.192, 9.068], [-4.234, 16.66, 10.076], [-4.433, 4.481, 10.094], [0.128, 7.928, 10.293], [-4.0, 12.166, 10.486], [0.147, 4.563, 10.644], [-3.156, 9.201, 10.965], [-5.835, 8.565, 11.35], [-0.042, 10.549, 11.397], [2.96, 6.164, 11.599], [-5.636, 6.282, 11.641], [-2.192, 3.443, 11.671], [-1.994, 11.258, 12.515], [0.75, 6.415, 12.548], [-3.317, 13.745, 12.605], [-6.3, 12.324, 12.633], [3.964, 7.996, 12.678], [-3.81, 7.195, 12.672], [-0.699, 8.786, 12.701], [-1.246, 1.769, 12.992], [-5.507, 10.116, 13.03], [-2.85, 5.09, 13.095], [-0.324, 4.31, 13.867], [-0.866, 13.392, 13.927], [0.384, 10.908, 13.959], [0.817, 1.814, 14.022], [-6.252, 7.562, 13.986], [1.636, 8.479, 14.054], [-1.57, 6.71, 14.074], [-4.135, 11.681, 14.085], [-2.891, 9.28, 14.069], [2.899, 5.96, 14.188], [-1.475, 2.219, 15.403], [-5.229, 9.607, 15.4], [-1.833, 11.361, 15.38], [-2.701, 4.628, 15.396], [-3.122, 13.868, 15.397], [0.639, 6.32, 15.418], [-3.957, 7.139, 15.408], [3.991, 8.043, 15.428], [1.869, 3.835, 15.424], [-0.617, 8.877, 15.429], [2.935, 5.929, 16.822], [0.428, 10.949, 16.786], [-6.255, 7.573, 16.77], [-0.414, 4.265, 16.759], [-2.917, 9.255, 16.767], [1.686, 8.454, 16.756], [-5.017, 5.088, 16.76], [0.836, 1.756, 16.839], [-1.662, 6.762, 16.766], [-4.159, 11.752, 16.775], [-0.612, 8.867, 18.169], [-3.14, 13.839, 18.167], [-1.437, 2.189, 18.17], [-3.968, 7.168, 18.15], [1.894, 3.832, 18.165], [0.636, 6.352, 18.173], [-1.883, 11.341, 18.152], [3.976, 8.004, 18.179], [-2.706, 4.686, 18.158], [-5.202, 9.67, 18.164], [1.701, 8.453, 19.554], [-5.027, 5.075, 19.565], [0.87, 1.727, 19.539], [-1.661, 6.784, 19.535], [-4.181, 11.736, 19.607], [0.494, 10.942, 19.534], [-6.268, 7.596, 19.525], [-0.389, 4.286, 19.528], [-2.964, 9.264, 19.551], [2.89, 5.908, 19.58]]}, "structure_relaxed_in_r2scan": {"lattice_angstrom": [[4.174, 8.349, 0.0], [-8.349, 8.349, 0.0], [0.247, -4.017, 35.538]], "species": ["Rh", "Rh", "Rh", "Rh", "Rh", "Rh", "Rh", "Rh", "Rh", "Rh", "Ta", "Ta", "Ta", "Ta", "Rh", "Rh", "Rh", "Rh", "Rh", "In", "P", "P", "P", "P", "P", "P", "Rh", "Rh", "Rh", "In", "Rh", "In", "In", "In", "In", "P", "P", "P", "P", "P", "P", "In", "In", "In", "In", "In", "In", "P", "P", "P", "P", "P", "P", "In", "In", "In", "In", "In", "In", "P", "P", "P", "P", "P", "P", "In", "In", "In", "In", "In", "In", "P", "P", "P", "P", "P", "P", "In", "In", "In", "In", "In", "In", "P", "P", "P", "P", "P", "P", "In", "In", "In", "In", "In", "In", "P", "P", "P", "P", "P", "P", "In", "In", "In", "In", "In", "In", "P", "P", "P", "P", "P", "P", "In", "In", "In", "In", "In", "In", "Rh", "P", "P", "P", "Rh", "Rh", "Rh", "Rh", "Rh", "Rh", "Rh", "Rh", "P", "P", "P", "Ta", "Rh", "Ta", "Rh", "Ta", "Rh", "Rh", "Rh", "Ta", "Ta", "Rh", "Rh", "Rh", "Rh", "Rh", "Rh", "Rh", "Rh", "Rh", "Rh", "Rh", "Rh", "Rh", "Rh", "Rh", "Ta", "Ta", "Ta", "Ta", "Ta", "Rh", "Rh", "Rh", "Rh", "Rh", "Rh", "Rh", "Rh", "Rh", "Rh", "Rh", "Rh", "Rh", "Rh", "Rh", "Ta", "Ta", "Ta", "Ta", "Ta"], "cartesian_positions_angstrom": [[-4.229, 11.162, -14.653], [-2.961, 8.716, -14.642], [-1.673, 6.244, -14.626], [-6.297, 7.005, -14.618], [-7.641, 9.486, -14.59], [-0.5, 3.616, -14.611], [0.401, 10.444, -14.59], [-0.833, 12.899, -14.613], [-5.46, 13.673, -14.572], [1.627, 7.772, -14.58], [-1.917, 10.851, -13.392], [-2.7, 4.252, -13.364], [-5.356, 9.117, -13.291], [-4.388, 15.754, -13.186], [-6.541, 11.546, -13.195], [-3.151, 13.242, -13.232], [-0.625, 8.428, -13.032], [-3.921, 6.686, -13.07], [2.531, 9.933, -12.923], [0.146, 5.442, -12.653], [-2.884, 8.628, -12.332], [-6.022, 6.526, -12.29], [0.503, 1.592, -12.234], [1.581, 7.836, -12.284], [-5.207, 13.127, -12.217], [0.308, 10.552, -12.09], [-4.118, 10.941, -11.964], [-0.744, 12.696, -11.888], [-6.839, 8.283, -11.06], [-2.402, 6.015, -10.77], [2.369, 6.29, -10.631], [2.254, 10.307, -10.213], [-3.401, 14.339, -9.994], [-5.82, 10.599, -9.972], [-2.517, 10.436, -9.97], [-2.075, 12.575, -8.714], [2.133, 8.086, -8.99], [2.111, 4.535, -8.955], [-2.047, 4.157, -8.926], [-2.073, 8.115, -9.01], [-6.311, 8.334, -8.731], [-0.1, 0.05, -7.325], [0.043, 4.266, -7.434], [0.034, 8.278, -7.506], [0.105, 12.497, -7.336], [-4.105, 8.229, -7.426], [-4.273, 12.506, -7.266], [-0.004, 2.167, -5.921], [-0.004, 6.289, -5.893], [-0.003, 10.362, -5.954], [-4.158, 6.223, -5.876], [-4.181, 10.352, -5.922], [-4.175, 14.636, -5.869], [-6.262, 6.262, -4.428], [-6.262, 10.436, -4.428], [2.087, 6.262, -4.428], [-2.087, 2.087, -4.428], [-2.087, 6.262, -4.428], [-2.087, 10.436, -4.428], [-6.262, 8.349, -2.952], [2.087, 4.174, -2.952], [2.087, 8.349, -2.952], [-2.087, 4.174, -2.952], [-2.087, 8.349, -2.952], [-2.087, 12.524, -2.952], [0.0, 12.524, -1.476], [-4.174, 8.349, -1.476], [-4.174, 12.524, -1.476], [0.0, 0.0, -1.476], [0.0, 4.174, -1.476], [0.0, 8.349, -1.476], [-4.174, 6.262, 0.0], [-4.174, 10.436, 0.0], [-4.174, 14.611, 0.0], [0.0, 2.087, 0.0], [0.0, 6.262, 0.0], [0.0, 10.436, 0.0], [-2.087, 2.087, 1.476], [-2.087, 6.262, 1.476], [-2.087, 10.436, 1.476], [-2.087, 14.611, 1.476], [-6.262, 10.436, 1.476], [2.087, 6.262, 1.476], [-2.087, 4.174, 2.952], [-2.087, 8.349, 2.952], [-2.087, 12.524, 2.952], [-6.262, 8.349, 2.952], [2.087, 4.174, 2.952], [2.087, 8.349, 2.952], [0.0, 0.0, 4.428], [0.0, 4.174, 4.428], [0.0, 8.349, 4.428], [-4.174, 4.174, 4.428], [-4.174, 8.349, 4.428], [-4.174, 12.524, 4.428], [-0.002, 2.097, 5.918], [-0.018, 6.244, 5.94], [0.05, 10.452, 5.872], [-4.155, 6.26, 5.913], [-4.199, 10.426, 5.9], [-4.175, 14.62, 5.87], [-2.102, 14.714, 7.348], [-6.281, 10.438, 7.428], [2.121, 6.152, 7.373], [-2.088, 2.179, 7.414], [-2.108, 6.262, 7.464], [-2.046, 10.38, 7.288], [-2.194, 12.53, 8.62], [2.06, 8.344, 8.706], [-1.946, 8.383, 8.859], [-6.115, 8.374, 8.934], [-6.188, 12.458, 8.962], [-1.999, 4.198, 9.09], [-4.216, 16.691, 10.08], [-4.379, 4.562, 10.108], [0.152, 7.874, 10.316], [-3.985, 12.206, 10.482], [0.188, 4.54, 10.635], [-3.13, 9.172, 10.986], [-5.817, 8.62, 11.331], [-0.064, 10.561, 11.399], [2.938, 6.097, 11.602], [-5.679, 6.353, 11.598], [-2.22, 3.41, 11.682], [-1.962, 11.267, 12.552], [0.722, 6.39, 12.583], [-3.277, 13.757, 12.622], [-6.354, 12.266, 12.642], [3.938, 7.998, 12.682], [-3.846, 7.151, 12.659], [-0.669, 8.814, 12.709], [-1.269, 1.747, 13.03], [-5.5, 10.104, 13.069], [-2.861, 5.099, 13.116], [-0.326, 4.319, 13.923], [-0.864, 13.41, 13.97], [0.371, 10.905, 13.993], [0.8, 1.79, 14.044], [-6.28, 7.55, 14.01], [1.638, 8.461, 14.074], [-1.59, 6.731, 14.074], [-4.147, 11.682, 14.075], [-2.888, 9.258, 14.079], [2.896, 5.94, 14.159], [-1.477, 2.207, 15.419], [-5.246, 9.626, 15.416], [-1.854, 11.345, 15.37], [-2.715, 4.652, 15.416], [-3.135, 13.858, 15.392], [0.632, 6.308, 15.404], [-3.967, 7.145, 15.402], [3.98, 8.023, 15.421], [1.852, 3.818, 15.427], [-0.626, 8.874, 15.414], [2.919, 5.926, 16.837], [0.421, 10.936, 16.773], [-6.268, 7.567, 16.773], [-0.43, 4.267, 16.776], [-2.928, 9.253, 16.772], [1.677, 8.441, 16.768], [-5.036, 5.079, 16.77], [0.829, 1.742, 16.859], [-1.664, 6.76, 16.773], [-4.172, 11.755, 16.774], [-0.626, 8.865, 18.171], [-3.156, 13.829, 18.184], [-1.456, 2.196, 18.166], [-3.98, 7.157, 18.144], [1.882, 3.827, 18.177], [0.626, 6.357, 18.177], [-1.894, 11.346, 18.159], [3.964, 7.996, 18.187], [-2.727, 4.68, 18.158], [-5.206, 9.666, 18.165], [1.688, 8.462, 19.546], [-5.036, 5.07, 19.569], [0.849, 1.721, 19.534], [-1.665, 6.773, 19.536], [-4.188, 11.741, 19.624], [0.466, 10.934, 19.525], [-6.281, 7.595, 19.52], [-0.39, 4.286, 19.518], [-2.971, 9.257, 19.529], [2.884, 5.898, 19.558]]}}, {"contact_face": "(100)", "contact_strains_percent": [-3.4, -3.4], "area_angstrom2": 69.7, "formula": "In32P36Rh51Ta15", "electron_barrier_eV": 0.55, "hole_barrier_eV": 0.79, "interface_energy_J_per_m2": 0.12, "k_mesh": [4, 4, 1], "largest_force_eV_per_angstrom": 0.046, "relaxation_settled": true, "thickest_mixed_layer_angstrom": 0.4, "contact_atoms": 66, "contact_atoms_over_3.6_angstrom_from_the_semiconductors": 30, "structure_from_the_learned_potential": {"lattice_angstrom": [[8.349, 0.0, 0.0], [0.0, 8.349, 0.0], [3.548, 3.432, 37.734]], "species": ["Ta", "Ta", "Ta", "Ta", "Rh", "Rh", "Rh", "Rh", "Rh", "Ta", "P", "P", "Rh", "Rh", "Rh", "Rh", "Rh", "Rh", "Rh", "Rh", "P", "P", "In", "In", "In", "In", "P", "P", "P", "P", "In", "In", "In", "In", "P", "P", "P", "P", "In", "In", "In", "In", "P", "P", "P", "P", "In", "In", "In", "In", "P", "P", "P", "P", "In", "In", "In", "In", "P", "P", "P", "P", "In", "In", "In", "In", "P", "P", "P", "P", "In", "In", "In", "In", "P", "P", "P", "P", "In", "In", "In", "In", "P", "P", "Rh", "Rh", "Rh", "Rh", "Rh", "Rh", "Rh", "Rh", "P", "P", "Ta", "Rh", "Rh", "Rh", "Rh", "Rh", "Ta", "Ta", "Ta", "Ta", "Rh", "Rh", "Rh", "Rh", "Rh", "Rh", "Rh", "Rh", "Rh", "Rh", "Rh", "Rh", "Rh", "Rh", "Rh", "Ta", "Ta", "Ta", "Ta", "Ta", "Rh", "Rh", "Rh", "Rh", "Rh", "Rh", "Rh", "Rh", "Rh", "Rh"], "cartesian_positions_angstrom": [[6.296, 0.65, -14.978], [7.803, 5.688, -14.955], [1.277, 2.152, -14.921], [2.774, 7.172, -14.887], [1.988, 4.699, -14.882], [3.766, 1.359, -14.88], [5.296, 6.483, -14.868], [7.143, 3.122, -14.835], [0.357, 8.122, -14.763], [4.552, 3.932, -14.724], [4.548, 8.18, -13.042], [0.377, 3.954, -13.038], [6.799, 7.562, -12.827], [0.939, 6.18, -12.812], [5.449, 1.973, -12.81], [6.516, 4.814, -12.787], [2.565, 3.056, -12.79], [2.276, 0.281, -12.792], [3.77, 6.002, -12.591], [8.229, 1.713, -12.59], [4.519, 3.906, -11.989], [0.316, 8.017, -11.573], [6.04, 6.278, -10.475], [1.912, 2.02, -10.411], [6.553, 2.09, -10.377], [2.313, 6.239, -10.354], [6.294, 4.202, -8.894], [6.225, 8.337, -8.878], [2.032, 4.137, -8.874], [2.142, 8.34, -8.824], [4.168, 4.149, -7.444], [4.199, 8.368, -7.329], [-0.015, 4.195, -7.354], [-0.004, 8.32, -7.425], [4.176, 6.232, -5.92], [4.179, 2.112, -5.89], [0.002, 6.274, -5.89], [-0.005, 2.068, -5.923], [6.262, 2.087, -4.428], [6.262, 6.262, -4.428], [2.087, 2.087, -4.428], [2.087, 6.262, -4.428], [6.262, 4.174, -2.952], [6.262, 0.0, -2.952], [2.087, 4.174, -2.952], [2.087, 0.0, -2.952], [0.0, 8.349, -1.476], [0.0, 4.174, -1.476], [4.174, 8.349, -1.476], [4.174, 4.174, -1.476], [0.0, 2.087, 0.0], [0.0, 6.262, 0.0], [4.174, 2.087, 0.0], [4.174, 6.262, 0.0], [2.087, 6.262, 1.476], [2.087, 2.087, 1.476], [6.262, 6.262, 1.476], [6.262, 2.087, 1.476], [2.087, 0.0, 2.952], [2.087, 4.174, 2.952], [6.262, 0.0, 2.952], [6.262, 4.174, 2.952], [4.174, 4.174, 4.428], [4.174, 8.349, 4.428], [0.0, 4.174, 4.428], [0.0, 0.0, 4.428], [4.157, 6.262, 5.893], [4.201, 2.085, 5.918], [0.017, 6.256, 5.917], [-0.029, 2.089, 5.897], [6.276, 2.074, 7.447], [6.244, 6.252, 7.345], [2.07, 2.1, 7.33], [2.105, 6.262, 7.424], [2.098, 0.049, 8.84], [2.072, 4.136, 8.864], [6.29, 8.287, 8.88], [6.223, 4.208, 8.879], [8.32, 4.388, 10.391], [4.194, 0.147, 10.389], [0.059, 8.182, 10.422], [4.131, 4.081, 10.453], [2.314, 6.48, 11.567], [6.434, 2.329, 11.99], [0.295, 6.039, 12.63], [4.376, 1.529, 12.676], [7.3, 0.37, 12.791], [4.165, 7.062, 12.801], [5.519, 4.314, 12.793], [0.033, 3.25, 12.806], [1.728, 0.077, 12.814], [2.765, 4.602, 12.832], [6.399, 6.523, 13.039], [2.19, 2.346, 13.051], [6.413, 2.352, 14.736], [2.227, 6.509, 14.777], [7.216, 4.936, 14.838], [5.646, 8.133, 14.876], [3.855, 3.105, 14.881], [0.638, 1.571, 14.887], [3.168, 0.577, 14.926], [8.192, 7.43, 14.932], [4.656, 5.606, 14.967], [1.345, 4.098, 14.986], [2.247, 2.344, 16.892], [7.264, 0.693, 16.853], [3.92, 7.341, 16.881], [0.569, 5.7, 16.888], [5.584, 3.991, 16.848], [3.071, 4.847, 16.892], [8.062, 3.185, 16.858], [4.774, 1.5, 16.865], [1.426, 8.194, 16.881], [6.422, 6.519, 16.883], [3.92, 3.177, 18.866], [0.577, 1.508, 18.872], [5.587, 8.184, 18.87], [2.246, 6.521, 18.877], [7.254, 4.847, 18.87], [1.391, 4.019, 18.875], [6.425, 2.331, 18.872], [3.085, 0.673, 18.878], [8.082, 7.369, 18.872], [4.774, 5.681, 18.875], [2.244, 2.356, 20.854], [7.247, 0.654, 20.876], [3.92, 7.354, 20.856], [0.582, 5.716, 20.885], [5.594, 3.996, 20.866], [3.098, 4.857, 20.854], [8.091, 3.18, 20.853], [4.741, 1.509, 20.864], [1.391, 8.194, 20.894], [6.439, 6.51, 20.889]]}, "structure_relaxed_in_r2scan": {"lattice_angstrom": [[8.349, 0.0, 0.0], [0.0, 8.349, 0.0], [3.587, 3.4, 37.782]], "species": ["Ta", "Ta", "Ta", "Ta", "Rh", "Rh", "Rh", "Rh", "Rh", "Ta", "P", "P", "Rh", "Rh", "Rh", "Rh", "Rh", "Rh", "Rh", "Rh", "P", "P", "In", "In", "In", "In", "P", "P", "P", "P", "In", "In", "In", "In", "P", "P", "P", "P", "In", "In", "In", "In", "P", "P", "P", "P", "In", "In", "In", "In", "P", "P", "P", "P", "In", "In", "In", "In", "P", "P", "P", "P", "In", "In", "In", "In", "P", "P", "P", "P", "In", "In", "In", "In", "P", "P", "P", "P", "In", "In", "In", "In", "P", "P", "Rh", "Rh", "Rh", "Rh", "Rh", "Rh", "Rh", "Rh", "P", "P", "Ta", "Rh", "Rh", "Rh", "Rh", "Rh", "Ta", "Ta", "Ta", "Ta", "Rh", "Rh", "Rh", "Rh", "Rh", "Rh", "Rh", "Rh", "Rh", "Rh", "Rh", "Rh", "Rh", "Rh", "Rh", "Ta", "Ta", "Ta", "Ta", "Ta", "Rh", "Rh", "Rh", "Rh", "Rh", "Rh", "Rh", "Rh", "Rh", "Rh"], "cartesian_positions_angstrom": [[6.235, 0.659, -15.02], [7.769, 5.698, -15.006], [1.223, 2.189, -14.993], [2.749, 7.204, -14.968], [1.953, 4.727, -14.882], [3.711, 1.384, -14.88], [5.269, 6.496, -14.873], [7.078, 3.136, -14.841], [0.321, 8.14, -14.822], [4.502, 3.941, -14.834], [4.513, 8.162, -13.038], [0.316, 3.966, -13.049], [6.796, 7.57, -12.858], [0.887, 6.201, -12.821], [5.37, 2.019, -12.808], [6.409, 4.825, -12.815], [2.551, 3.074, -12.809], [2.227, 0.287, -12.827], [3.677, 5.958, -12.669], [8.171, 1.714, -12.65], [4.465, 3.94, -12.043], [0.287, 8.05, -11.572], [6.279, 6.256, -10.47], [1.946, 2.005, -10.438], [6.544, 2.057, -10.401], [2.278, 6.263, -10.383], [6.32, 4.17, -8.892], [6.257, 8.319, -8.878], [2.047, 4.136, -8.901], [2.169, 8.339, -8.826], [4.177, 4.156, -7.446], [4.22, 8.364, -7.325], [0.011, 4.178, -7.351], [0.024, 8.32, -7.406], [4.179, 6.232, -5.918], [4.184, 2.116, -5.897], [0.005, 6.264, -5.893], [0.0, 2.064, -5.912], [6.262, 2.087, -4.428], [6.262, 6.262, -4.428], [2.087, 2.087, -4.428], [2.087, 6.262, -4.428], [6.262, 4.174, -2.952], [6.262, 0.0, -2.952], [2.087, 4.174, -2.952], [2.087, 0.0, -2.952], [0.0, 8.349, -1.476], [0.0, 4.174, -1.476], [4.174, 8.349, -1.476], [4.174, 4.174, -1.476], [0.0, 2.087, 0.0], [0.0, 6.262, 0.0], [4.174, 2.087, 0.0], [4.174, 6.262, 0.0], [2.087, 6.262, 1.476], [2.087, 2.087, 1.476], [6.262, 6.262, 1.476], [6.262, 2.087, 1.476], [2.087, 0.0, 2.952], [2.087, 4.174, 2.952], [6.262, 0.0, 2.952], [6.262, 4.174, 2.952], [4.174, 4.174, 4.428], [4.174, 8.349, 4.428], [0.0, 4.174, 4.428], [0.0, 0.0, 4.428], [4.168, 6.267, 5.893], [4.201, 2.09, 5.915], [0.018, 6.263, 5.907], [-0.031, 2.094, 5.901], [6.271, 2.09, 7.445], [6.258, 6.274, 7.347], [2.074, 2.121, 7.326], [2.105, 6.284, 7.399], [2.093, 0.07, 8.834], [2.102, 4.166, 8.863], [6.29, 8.308, 8.899], [6.256, 4.235, 8.888], [8.369, 4.398, 10.402], [4.168, 0.124, 10.4], [0.068, 8.221, 10.438], [4.158, 4.245, 10.451], [2.292, 6.471, 11.565], [6.419, 2.303, 12.036], [0.301, 5.993, 12.675], [4.432, 1.482, 12.715], [7.284, 0.379, 12.803], [4.159, 7.05, 12.805], [5.533, 4.243, 12.808], [-0.0, 3.196, 12.794], [1.721, 0.05, 12.832], [2.78, 4.619, 12.852], [6.397, 6.492, 13.039], [2.217, 2.334, 13.04], [6.414, 2.331, 14.831], [2.22, 6.496, 14.822], [7.219, 4.903, 14.84], [5.625, 8.129, 14.874], [3.859, 3.099, 14.875], [0.62, 1.542, 14.876], [3.145, 0.576, 14.983], [8.167, 7.405, 14.988], [4.66, 5.596, 15.002], [1.347, 4.061, 15.015], [2.24, 2.325, 16.897], [7.267, 0.676, 16.877], [3.917, 7.317, 16.906], [0.56, 5.687, 16.902], [5.571, 3.981, 16.865], [3.056, 4.83, 16.904], [8.061, 3.176, 16.888], [4.768, 1.477, 16.883], [1.427, 8.173, 16.9], [6.418, 6.507, 16.886], [3.915, 3.162, 18.873], [0.568, 1.489, 18.89], [5.583, 8.17, 18.89], [2.241, 6.507, 18.907], [7.247, 4.835, 18.891], [1.393, 3.999, 18.889], [6.421, 2.32, 18.893], [3.079, 0.657, 18.893], [8.078, 7.345, 18.884], [4.759, 5.669, 18.891], [2.236, 2.348, 20.868], [7.234, 0.639, 20.897], [3.915, 7.34, 20.894], [0.585, 5.695, 20.903], [5.587, 3.979, 20.882], [3.099, 4.841, 20.88], [8.084, 3.16, 20.881], [4.727, 1.494, 20.88], [1.388, 8.186, 20.916], [6.434, 6.49, 20.897]]}}], "notes_on_the_results": {"notes": ["in cells 1 and 2 the two interfaces together are rich in the semiconductor's anions, as the search could choose among a face's endings and add atoms; a real contact with fewer to draw on could have another barrier", "in 1 of its 2 cells the two crystals have mixed, so the interface isn't abrupt: the barrier there is that of the mixed layer found, and not of the contact's own crystal and face, and the interface energy includes the heat of that reaction, as far as this thin cell and short search let it go", "the search could add or remove atoms at the chemical potentials given, as if from a reservoir, and the interface energy includes what that gained; had the two crystals been their only source, with pure elements left over, the same cells would give 0.68 J/m², or less if those elements reacted in turn"]}, "run_times": ["structure search with the learned potential PET-MAD, 2 runs (134 to 184 atoms): 560 to 800 s each on 16 vCPUs (Intel Xeon).", "r²SCAN relaxation in our DFT code, 2 runs (134 to 184 atoms): 151 to 441 s each on 16 vCPUs (AMD EPYC).", "r²SCAN single point in our DFT code (184 atoms): 333 s on 60 vCPUs (Intel Xeon).", "r²SCAN single point in our DFT code (134 atoms): 255 s on 16 vCPUs (AMD EPYC)."]}